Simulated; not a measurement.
{"reaction": "CdEt2 → CdHEt + C2H4", "what": "β-Hydride elimination from Et in diethylcadmium, in the gas", "ligands": {"Et": "ethyl"}, "about": "Each species is calculated as one uncharged molecule in vacuum, in its lowest form found, whatever its form in a real solid, liquid or vapour. Molecules are chosen to fill series, and some have never been made.", "series": ["β-Hydride elimination from Et in MEt2, in the gas", "β-Hydride elimination from X in CdX2, in the gas"], "method": {"program": "The DFT code, in Gaussian basis sets, with all electrons and scalar relativity (X2C).", "structures": "Shapes, conformers and spins were searched with the learned potential OrbMol-v2. The lowest few of each spin were then relaxed in PBE0-D3(BJ), which also gave the harmonic vibrations. That used x2c-TZVPPall on C and H, and the energies' basis on other atoms.", "energies": "Single points on those structures, each with a search for lower electronic states, in x2c-TZVPPall (quadruple zeta from K on) with added diffuse functions, and with no counterpoise correction. Open shells are unrestricted, and so is a singlet where that lowers it. Each species has the spin that is lowest in ωB97M-V, which is the main method. ωB97M(2) is a double hybrid.", "CCSD(T)": "On restricted Hartree–Fock orbitals, in x2c-TZVPPall, plus MP2's change on going to x2c-QZVPPall with added diffuse functions. Hf to Hg instead have cc-pwCVTZ-PP and cc-pwCVQZ-PP, with core potentials. The valence is correlated, with any shells just under it, and the rest is frozen. It isn't extrapolated to a complete basis.", "thermal_terms": "An ideal gas at 1 bar, of rigid rotors with PBE0-D3(BJ)'s unscaled harmonic vibrations. The entropy of modes under about 100 cm⁻¹ is damped by Grimme's formula. Only one conformer counts, so entropies and free energies of floppy molecules are rough. All the methods share these terms, and the spin–orbit shift.", "charges_and_bond_orders": "Intrinsic charges and spin populations come from the DFT code's own form of intrinsic atomic orbitals, and bond orders are Wiberg–Mayer indices in similar orbitals.", "spin_orbit_coupling": "Its shift is that of self-consistent two-component PBE0, in a triple-zeta basis with spin–orbit core potentials on heavy atoms. A light degenerate radical has its first-order lowering instead, and a free F, Cl or Br atom has its hydride's shift plus that lowering (an atom's from the DFT code's built-in PBE atom)."}, "check_against_measurements": "This kind of step is unchecked, as the check had no such case. On 16 measured enthalpies of reductive elimination (of H2, CH4, SiH4 or a halogen, mostly from groups 13 and 14), ωB97M-V is off by a mean of 11 kJ/mol (3.7%), and passes the marks that were set beforehand.", "check_of_the_search": "Of 139 random reactions that were searched again, with 2.5 times the effort and other random starts, 0 of 263 species and 2 of 32 saddles came out over 4 kJ/mol lower. The largest fall in a barrier was 41 kJ/mol (13%). The reaction enthalpies moved by a mean of 0.1 kJ/mol (0.04%). That leaves out 1 whose repeat hadn't ended.", "products_less_reactants": {"enthalpy_at_298_K_kJ_per_mol": {"ωB97M-V": 86.7, "PBE0-D3(BJ)": 102.3, "r²SCAN-D4": 94.5, "ωB97M(2)": 91.5, "CCSD(T)": 90.1}, "agreement": "The 5 values agree on its sign. They span 16 kJ/mol, or 18% of ωB97M-V's.", "its_parts_kJ_per_mol": {"ωB97M-V electronic energy": 104.2, "spin–orbit shift": 0.0, "PBE0-D3(BJ) zero-point energy": -18.8, "heating to 298 K": 1.3}, "PBE0-D3(BJ)_entropy_at_298_K_J_per_mol_K": 139, "ωB97M-V_Gibbs_energy_at_1_bar_kJ_per_mol": {"298 K": 45, "500 K": 15, "700 K": -15}, "D3(BJ)_dispersion's_part_of_PBE0's_value_kJ_per_mol": 6.5}, "barrier": {"path": "One step, in the reactant's spin, in which a hydrogen moves from the ligand's β carbon to the centre, through a four-membered ring. No other mechanism was searched, and one may be faster.", "search": "It's the lowest found in 24 tries with the learned potential OrbMol-v2, refined in PBE0-D3(BJ). Only the potential's own saddle, which lies close by, was followed downhill to both sides.", "check_against_measurements": "This reaction counts as unchecked, as the check had too few cases like it. A check on 9 measured activation energies (of β-hydride elimination from alkyls of B, Al and Ga, and of the decay of SiH4, Si2H6 and GeH4) missed its marks, as only 5 gave a saddle in PBE0. With ωB97M-V added for such saddles, 9 of the same cases give one, and ωB97M-V is off by a mean of 10 kJ/mol (6.3%), and most on Si2H6, whose saddle lies under its products. Its changes between like molecules are 83% off, and too few are clear for a verdict.", "from_the_separate_reactants_to_the_saddle_without_tunnelling": {"enthalpy_at_298_K_kJ_per_mol": {"ωB97M-V": 207.6, "PBE0-D3(BJ)": 207.2, "r²SCAN-D4": 196.7, "ωB97M(2)": 211.9, "CCSD(T)": 213.3}, "agreement": "The 5 values agree on its sign. They span 17 kJ/mol, or 8% of ωB97M-V's.", "its_parts_kJ_per_mol": {"ωB97M-V electronic energy": 224.2, "spin–orbit shift": 0.1, "PBE0-D3(BJ) zero-point energy": -15.9, "heating to 298 K": -0.8}, "PBE0-D3(BJ)_entropy_at_298_K_J_per_mol_K": -7, "ωB97M-V_Gibbs_energy_at_1_bar_kJ_per_mol": {"298 K": 210, "500 K": 211, "700 K": 212}, "D3(BJ)_dispersion's_part_of_PBE0's_value_kJ_per_mol": -1.2}, "saddle_in_PBE0-D3(BJ)": {"imaginary_wavenumber_cm⁻¹": 935, "breaking": [{"bond": "C–H", "length_Å": 1.652, "order": 0.44}, {"bond": "Cd–C", "length_Å": 2.34, "order": 0.19}], "forming": [{"bond": "Cd–H", "length_Å": 1.861, "order": 0.16}], "moving_hydrogen's_intrinsic_charge_e": -0.4, "centre's_intrinsic_charge_e": 1.26, "atoms_Å": "Cd 0.000 0.000 0.000; C -2.450 -1.849 0.186; C -1.013 -1.746 0.679; H -3.062 -1.010 0.524; H -2.509 -1.874 -0.904; H -2.929 -2.763 0.555; H -0.426 -2.601 0.341; H -0.976 -1.735 1.769; C 1.102 2.047 -0.626; C 0.646 2.134 0.709; H 2.162 1.928 -0.818; H 0.844 0.678 -1.514; H 0.586 2.602 -1.401; H -0.260 2.684 0.928; H 1.346 1.999 1.522"}}, "rates": {"method": "Transition-state theory for this one path, with no tunnelling or recrossing. It's capped where the step or its reverse would outrun the collisions of hard spheres 5 Å across. It's the forward rate alone, in the high-pressure limit, so a small molecule at a reactor's pressure can be far slower, and a surface far faster. The rates aren't checked against measurements, and an error of 10 kJ/mol changes one 8-fold at 300 °C. The methods share their entropies, whose error can be tenfold too, and isn't in the spread.", "200 °C": {"log10_of_the_rate_per_s": {"ωB97M-V": -10.3, "PBE0-D3(BJ)": -10.2, "r²SCAN-D4": -9.1, "ωB97M(2)": -10.8, "CCSD(T)": -10.9}, "spread_across_methods_in_powers_of_ten": 1.8, "in_ωB97M-V": {"set_by": "the saddle", "ΔH_kJ_per_mol": 208, "log10_of_the_prefactor_of_exp(−ΔH/RT)_per_s": 12.6}}, "300 °C": {"log10_of_the_rate_per_s": {"ωB97M-V": -6.2, "PBE0-D3(BJ)": -6.2, "r²SCAN-D4": -5.2, "ωB97M(2)": -6.6, "CCSD(T)": -6.7}, "spread_across_methods_in_powers_of_ten": 1.5, "in_ωB97M-V": {"set_by": "the saddle", "ΔH_kJ_per_mol": 208, "log10_of_the_prefactor_of_exp(−ΔH/RT)_per_s": 12.8}}, "400 °C": {"log10_of_the_rate_per_s": {"ωB97M-V": -3.3, "PBE0-D3(BJ)": -3.3, "r²SCAN-D4": -2.5, "ωB97M(2)": -3.6, "CCSD(T)": -3.7}, "spread_across_methods_in_powers_of_ten": 1.3, "in_ωB97M-V": {"set_by": "the saddle", "ΔH_kJ_per_mol": 208, "log10_of_the_prefactor_of_exp(−ΔH/RT)_per_s": 12.8}}}, "species": [{"species": "CdEt2", "name": "diethylcadmium", "formula": "C4H10Cd", "spin": "singlet", "starts_relaxed": {"by the learned potential": 32, "by DFT, until clearly higher": 3}, "in_PBE0-D3(BJ)": {"bonds_to_the_centre": [{"ligand": "Et", "count": 2, "distances_Å": {"Cd–C": 2.13}, "bond_order": 0.55, "relaxed_force_constant_N_per_m": 183, "ligand's_intrinsic_charge_e": -0.54}], "angles_degrees": {"C–Cd–C": [180]}, "centre's_charge_e": {"intrinsic": 1.08, "Bader": 0.71}, "dipole_moment_D": 0.15, "highest_filled_level_eV": -6.25, "orbital_gap_eV": 5.82, "zero_point_energy_kJ_per_mol": 337.1, "entropy_at_298_K_J_per_mol_K": 386, "strongest_harmonic_infrared_bands_[cm⁻¹,km/mol]": [[507, 42], [3019, 139], [3040, 45], [3079, 75], [3105, 90]], "atoms_Å": "Cd 0.000 0.000 0.000; C -2.400 -1.921 -0.397; C -0.985 -1.880 0.175; H -3.061 -1.203 0.095; H -2.417 -1.688 -1.464; H -2.859 -2.908 -0.280; H -0.357 -2.629 -0.317; H -0.998 -2.150 1.235; C 1.599 2.162 -1.545; C 0.987 1.879 -0.176; H 2.093 3.139 -1.578; H 2.350 1.418 -1.820; H 0.847 2.162 -2.338; H 0.265 2.659 0.084; H 1.759 1.915 0.598"}}, {"species": "CdHEt", "name": "ethylhydridocadmium", "formula": "C2H6Cd", "spin": "singlet", "starts_relaxed": {"by the learned potential": 24, "by DFT, until clearly higher": 1}, "in_PBE0-D3(BJ)": {"bonds_to_the_centre": [{"ligand": "H", "count": 1, "distances_Å": {"Cd–H": 1.68}, "bond_order": 0.54, "relaxed_force_constant_N_per_m": 190, "ligand's_intrinsic_charge_e": -0.5}, {"ligand": "Et", "count": 1, "distances_Å": {"Cd–C": 2.126}, "bond_order": 0.52, "relaxed_force_constant_N_per_m": 188, "ligand's_intrinsic_charge_e": -0.53}], "angles_degrees": {"C–Cd–H": [180]}, "centre's_charge_e": {"intrinsic": 1.03, "Bader": 0.68}, "dipole_moment_D": 0.63, "highest_filled_level_eV": -6.8, "orbital_gap_eV": 6.18, "zero_point_energy_kJ_per_mol": 184.2, "entropy_at_298_K_J_per_mol_K": 305, "strongest_harmonic_infrared_bands_[cm⁻¹,km/mol]": [[510, 42], [638, 48], [1802, 318], [3023, 60], [3108, 42]], "atoms_Å": "Cd 0.000 0.000 0.000; H -0.765 -0.564 1.385; C 0.868 -0.209 -2.967; C 0.966 0.713 -1.755; H 1.383 0.210 -3.839; H 1.314 -1.188 -2.775; H -0.168 -0.386 -3.265; H 0.540 1.693 -1.989; H 2.015 0.896 -1.502"}}, {"species": "C2H4", "name": "ethylene", "formula": "C2H4", "smiles": "C=C", "spin": "singlet"}], "run_times": ["search over shapes, conformers and spins, with the learned potential OrbMol-v2, 3 runs (6 to 15 atoms): 14 to 60 s each on 4 vCPUs (AMD EPYC).", "PBE0-D3(BJ) relaxations and vibrations, in the DFT code (15 atoms): 146 s on 8 vCPUs (AMD EPYC).", "single points in four functionals, with PBE0's charges and bond orders, in the DFT code, 2 runs (15 atoms): 84 to 92 s each on 8 vCPUs (AMD EPYC).", "PBE0-D3(BJ) relaxations and vibrations, in the DFT code, 2 runs (6 to 9 atoms): 10 to 87 s each on 4 vCPUs (AMD EPYC).", "single points in four functionals, with PBE0's charges and bond orders, in the DFT code, 2 runs (6 to 9 atoms): 17 to 92 s each on 4 vCPUs (AMD EPYC).", "PBE0 single points without and with spin–orbit coupling, in the DFT code, 4 runs (6 to 15 atoms): 3 to 16 s each on 4 vCPUs (AMD EPYC).", "CCSD(T) in a triple-zeta basis, and MP2 in a quadruple-zeta one, in the DFT code, 2 runs (15 atoms): 106 to 133 s each on 16 vCPUs (AMD EPYC).", "CCSD(T) in a triple-zeta basis, and MP2 in a quadruple-zeta one, in the DFT code (9 atoms): 34 s on 8 vCPUs (AMD EPYC).", "CCSD(T) in a triple-zeta basis, and MP2 in a quadruple-zeta one, in the DFT code (6 atoms): 5 s on 4 vCPUs (AMD EPYC).", "search for the saddle point, with the learned potential OrbMol-v2 (15 atoms): 172 s on 4 vCPUs (AMD EPYC).", "PBE0-D3(BJ) saddle search and vibrations, in the DFT code (15 atoms): 90 s on 8 vCPUs (AMD EPYC)."]}